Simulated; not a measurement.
{"material": "amorphous Ga₀.₇Al₀.₃O₀.₉₁N₀.₃₉ on 4H-SiC", "family": "amorphous insulators on GaN and silicon carbide", "design": {"channel": "4H-SiC", "host": "Ga", "guest": "Al", "share": 0.3, "nitrogen": 0.3}, "what": "one periodic stack of amorphous Ga₀.₇Al₀.₃O₀.₉₁N₀.₃₉ and 4H-SiC(0001), with two interfaces", "formula": "Al16Ga38C120H24N24O57Si120", "method": "Quenched from the melt with the learned potential PET-MAD, and partly relaxed in r²SCAN with the channel's inner planes held. The barriers use this stack's line-up, HSE06 edges for the channel, and dielectric-dependent PBE0 edges for the vibrating glass. The channel is two mirrored halves, whose backs are capped with hydrogen and face each other across a gap.", "check_against_measurements": {"summary": "Barriers for holes were compared with 18 photoemission values from three groups, mostly of simple oxides on GaN. A change of insulator within one group's values was 0.63 eV off, against 1.03 eV for predicting no change, but among the metal oxides alone it was hardly better than predicting no change. Barriers for electrons failed the same check (1.6 eV off, no better than no change), and oxynitrides, the interface's own dipole and the other properties are unchecked.", "properties": {"barrier for holes": {"bar": "missed, with an error in a change of 0.63 eV, where 0.5 was allowed and predicting no change gives 1.03", "least_change_taken_as_resolved": "0.65 eV"}}, "failed": {"barrier for electrons": "an error in a change of 1.63 eV, against a bar of 0.50 and 1.60 for predicting no change"}}, "known_limit": "Against 12 measured cases on GaN and SiC, ten of this method's conduction edges were within about 0.8 eV, as often high as low. MgO's was about 3 eV too low, and that of an oxide of Al and Ti 1.5 eV too high. So a change in the barrier for electrons between insulators was no better than predicting none.", "caveats": ["By our own rule, a cell is partly crystallised if its cations' strongest Bragg peak is over half a perfect crystal's. Glassy ones have 0.15 to 0.4 of it, and some lie between.", "The hybrid's gaps of these glasses can miss those of real films by about 2 eV either way. Silica's is 9.9 eV against a measured 8.9 (Afanas'ev and Stesmans, 2000), and MgO's barriers on GaN are 2.3 eV for holes and 0.1 for electrons, against a measured 1.2 and 2.8 (Supardan and colleagues, 2019)."], "quench_ps": 13.8, "partly_crystallised": false, "strongest_bragg_peak_of_the_cations": 0.289, "barriers_ev": {"electrons": -0.769, "holes": 1.662}, "r2scan_gap_at_one_k_point_ev": 2.141, "largest_force_left_ev_angstrom": 0.117, "structure_from_learned_potential": {"lattice_angstrom": [[9.228, 5.328, 0.0], [-9.228, 5.328, 0.0], [0.0, 0.0, 47.398]], "sites_fractional": [["Si", 0.0006, 0.5061, 0.5786], ["Si", 0.1681, 0.8356, 0.5783], ["Si", 0.9992, 0.0012, 0.5803], ["Si", 0.1691, 0.337, 0.5801], ["Si", 0.3321, 0.6695, 0.5776], ["Si", 0.3311, 0.1666, 0.5787], ["Si", 0.4992, 0.5075, 0.5786], ["Si", 0.6669, 0.8362, 0.5773], ["Si", 0.5017, 0.0048, 0.5772], ["Si", 0.6675, 0.337, 0.5784], ["Si", 0.8301, 0.6666, 0.5781], ["Si", 0.8306, 0.1693, 0.5781], ["C", 0.1666, 0.6695, 0.5646], ["C", 0.3334, 0.0017, 0.5649], ["C", 0.1647, 0.1681, 0.566], ["C", 0.3315, 0.5028, 0.565], ["C", 0.4997, 0.8362, 0.5646], ["C", 0.4987, 0.3368, 0.5654], ["C", 0.6667, 0.6701, 0.5644], ["C", 0.8347, 0.0036, 0.5654], ["C", 0.6667, 0.17, 0.5643], ["C", 0.8338, 0.5026, 0.5646], ["C", 0.9998, 0.8351, 0.566], ["C", 0.0007, 0.3367, 0.5665], ["Si", 0.1664, 0.6671, 0.525], ["Si", 0.3332, 0.0003, 0.5251], ["Si", 0.1661, 0.167, 0.5258], ["Si", 0.3328, 0.4999, 0.5253], ["Si", 0.4998, 0.8336, 0.5249], ["Si", 0.4996, 0.334, 0.5255], ["Si", 0.6666, 0.6668, 0.525], ["Si", 0.8341, 0.0007, 0.5253], ["Si", 0.6666, 0.1673, 0.5248], ["Si", 0.8333, 0.5004, 0.5251], ["Si", 1.0, 0.8339, 0.5256], ["Si", 0.0003, 0.3339, 0.5258], ["C", 0.1667, 0.5, 0.5119], ["C", 0.3333, 0.8333, 0.5119], ["C", 0.1667, 1.0, 0.5119], ["C", 0.3333, 0.3333, 0.5119], ["C", 0.5, 0.6667, 0.5119], ["C", 0.5, 0.1667, 0.5119], ["C", 0.6667, 0.5, 0.5119], ["C", 0.8333, 0.8333, 0.5119], ["C", 0.6667, 1.0, 0.5119], ["C", 0.8333, 0.3333, 0.5119], ["C", 0.0, 0.6667, 0.5119], ["C", 0.0, 0.1667, 0.5119], ["Si", 0.1667, 0.5, 0.4719], ["Si", 0.3333, 0.8333, 0.4719], ["Si", 0.1667, 1.0, 0.4719], ["Si", 0.3333, 0.3333, 0.4719], ["Si", 0.5, 0.6667, 0.4719], ["Si", 0.5, 0.1667, 0.4719], ["Si", 0.6667, 0.5, 0.4719], ["Si", 0.8333, 0.8333, 0.4719], ["Si", 0.6667, 1.0, 0.4719], ["Si", 0.8333, 0.3333, 0.4719], ["Si", 0.0, 0.6667, 0.4719], ["Si", 0.0, 0.1667, 0.4719], ["C", 0.1667, 0.6667, 0.4586], ["C", 0.3333, 0.0, 0.4586], ["C", 0.1667, 0.1667, 0.4586], ["C", 0.3333, 0.5, 0.4586], ["C", 0.5, 0.8333, 0.4586], ["C", 0.5, 0.3333, 0.4586], ["C", 0.6667, 0.6667, 0.4586], ["C", 0.8333, 0.0, 0.4586], ["C", 0.6667, 0.1667, 0.4586], ["C", 0.8333, 0.5, 0.4586], ["C", 0.0, 0.8333, 0.4586], ["C", 0.0, 0.3333, 0.4586], ["Si", 0.1667, 0.6667, 0.4188], ["Si", 0.3333, 0.0, 0.4188], ["Si", 0.1667, 0.1667, 0.4188], ["Si", 0.3333, 0.5, 0.4188], ["Si", 0.5, 0.8333, 0.4188], ["Si", 0.5, 0.3333, 0.4188], ["Si", 0.6667, 0.6667, 0.4188], ["Si", 0.8333, 0.0, 0.4188], ["Si", 0.6667, 0.1667, 0.4188], ["Si", 0.8333, 0.5, 0.4188], ["Si", 0.0, 0.8333, 0.4188], ["Si", 0.0, 0.3333, 0.4188], ["C", 1.0, 0.5, 0.4056], ["C", 0.1667, 0.8333, 0.4056], ["C", 0.0, 0.0, 0.4056], ["C", 0.1667, 0.3333, 0.4056], ["C", 0.3333, 0.6667, 0.4056], ["C", 0.3333, 0.1667, 0.4056], ["C", 0.5, 0.5, 0.4056], ["C", 0.6667, 0.8333, 0.4056], ["C", 0.5, 1.0, 0.4056], ["C", 0.6667, 0.3333, 0.4056], ["C", 0.8333, 0.6667, 0.4056], ["C", 0.8333, 0.1667, 0.4056], ["Si", 1.0, 0.5, 0.3657], ["Si", 0.1667, 0.8333, 0.3657], ["Si", 0.0, 0.0, 0.3657], ["Si", 0.1667, 0.3333, 0.3657], ["Si", 0.3333, 0.6667, 0.3657], ["Si", 0.3333, 0.1667, 0.3657], ["Si", 0.5, 0.5, 0.3657], ["Si", 0.6667, 0.8333, 0.3657], ["Si", 0.5, 1.0, 0.3657], ["Si", 0.6667, 0.3333, 0.3657], ["Si", 0.8333, 0.6667, 0.3657], ["Si", 0.8333, 0.1667, 0.3657], ["C", 0.1667, 0.6667, 0.3524], ["C", 0.3333, 0.0, 0.3524], ["C", 0.1667, 0.1667, 0.3524], ["C", 0.3333, 0.5, 0.3524], ["C", 0.5, 0.8333, 0.3524], ["C", 0.5, 0.3333, 0.3524], ["C", 0.6667, 0.6667, 0.3524], ["C", 0.8333, 0.0, 0.3524], ["C", 0.6667, 0.1667, 0.3524], ["C", 0.8333, 0.5, 0.3524], ["C", 0.0, 0.8333, 0.3524], ["C", 0.0, 0.3333, 0.3524], ["H", 0.1667, 0.6667, 0.3298], ["H", 0.3333, 0.0, 0.3298], ["H", 0.1667, 0.1667, 0.3298], ["H", 0.3333, 0.5, 0.3298], ["H", 0.5, 0.8333, 0.3298], ["H", 0.5, 0.3333, 0.3298], ["H", 0.6667, 0.6667, 0.3298], ["H", 0.8333, 0.0, 0.3298], ["H", 0.6667, 0.1667, 0.3298], ["H", 0.8333, 0.5, 0.3298], ["H", 0.0, 0.8333, 0.3298], ["H", 0.0, 0.3333, 0.3298], ["Si", 0.9996, 0.5014, 0.9992], ["Si", 0.17, 0.8338, 0.9975], ["Si", 0.0003, 0.996, 0.0005], ["Si", 0.1647, 0.3319, 0.9989], ["Si", 0.3356, 0.6689, 0.0005], ["Si", 0.3318, 0.1638, 0.0009], ["Si", 0.4986, 0.5006, 0.0008], ["Si", 0.6687, 0.8354, 0.0002], ["Si", 0.5031, 0.0028, 0.0001], ["Si", 0.6683, 0.3346, 0.0003], ["Si", 0.8317, 0.6675, 0.0003], ["Si", 0.8369, 0.1706, 0.0013], ["C", 0.1677, 0.6675, 0.0122], ["C", 0.3337, 0.9995, 0.0135], ["C", 0.1657, 0.1658, 0.0131], ["C", 0.332, 0.4997, 0.013], ["C", 0.5012, 0.8342, 0.0135], ["C", 0.4998, 0.3331, 0.0129], ["C", 0.6654, 0.6664, 0.0135], ["C", 0.836, 0.0021, 0.0134], ["C", 0.6691, 0.1693, 0.0136], ["C", 0.8332, 0.5011, 0.0134], ["C", 0.0016, 0.8308, 0.013], ["C", 0.0022, 0.3365, 0.0134], ["Si", 0.1667, 0.6672, 0.0525], ["Si", 0.3329, 0.9994, 0.053], ["Si", 0.1662, 0.1664, 0.053], ["Si", 0.3328, 0.5, 0.0531], ["Si", 0.5, 0.8334, 0.0531], ["Si", 0.5001, 0.3332, 0.0531], ["Si", 0.6664, 0.6665, 0.0532], ["Si", 0.8339, 0.0004, 0.0532], ["Si", 0.6669, 0.1672, 0.0533], ["Si", 0.8334, 0.5002, 0.0531], ["Si", 0.0008, 0.8327, 0.0529], ["Si", 0.0007, 0.3342, 0.053], ["C", 0.1667, 0.5, 0.0663], ["C", 0.3333, 0.8333, 0.0663], ["C", 0.1667, 1.0, 0.0663], ["C", 0.3333, 0.3333, 0.0663], ["C", 0.5, 0.6667, 0.0663], ["C", 0.5, 0.1667, 0.0663], ["C", 0.6667, 0.5, 0.0663], ["C", 0.8333, 0.8333, 0.0663], ["C", 0.6667, 1.0, 0.0663], ["C", 0.8333, 0.3333, 0.0663], ["C", 0.0, 0.6667, 0.0663], ["C", 0.0, 0.1667, 0.0663], ["Si", 0.1667, 0.5, 0.1062], ["Si", 0.3333, 0.8333, 0.1062], ["Si", 0.1667, 1.0, 0.1062], ["Si", 0.3333, 0.3333, 0.1062], ["Si", 0.5, 0.6667, 0.1062], ["Si", 0.5, 0.1667, 0.1062], ["Si", 0.6667, 0.5, 0.1062], ["Si", 0.8333, 0.8333, 0.1062], ["Si", 0.6667, 1.0, 0.1062], ["Si", 0.8333, 0.3333, 0.1062], ["Si", 0.0, 0.6667, 0.1062], ["Si", 0.0, 0.1667, 0.1062], ["C", 0.1667, 0.6667, 0.1196], ["C", 0.3333, 0.0, 0.1196], ["C", 0.1667, 0.1667, 0.1196], ["C", 0.3333, 0.5, 0.1196], ["C", 0.5, 0.8333, 0.1196], ["C", 0.5, 0.3333, 0.1196], ["C", 0.6667, 0.6667, 0.1196], ["C", 0.8333, 0.0, 0.1196], ["C", 0.6667, 0.1667, 0.1196], ["C", 0.8333, 0.5, 0.1196], ["C", 0.0, 0.8333, 0.1196], ["C", 0.0, 0.3333, 0.1196], ["Si", 0.1667, 0.6667, 0.1594], ["Si", 0.3333, 0.0, 0.1594], ["Si", 0.1667, 0.1667, 0.1594], ["Si", 0.3333, 0.5, 0.1594], ["Si", 0.5, 0.8333, 0.1594], ["Si", 0.5, 0.3333, 0.1594], ["Si", 0.6667, 0.6667, 0.1594], ["Si", 0.8333, 0.0, 0.1594], ["Si", 0.6667, 0.1667, 0.1594], ["Si", 0.8333, 0.5, 0.1594], ["Si", 0.0, 0.8333, 0.1594], ["Si", 0.0, 0.3333, 0.1594], ["C", 1.0, 0.5, 0.1725], ["C", 0.1667, 0.8333, 0.1725], ["C", 0.0, 0.0, 0.1725], ["C", 0.1667, 0.3333, 0.1725], ["C", 0.3333, 0.6667, 0.1725], ["C", 0.3333, 0.1667, 0.1725], ["C", 0.5, 0.5, 0.1725], ["C", 0.6667, 0.8333, 0.1725], ["C", 0.5, 1.0, 0.1725], ["C", 0.6667, 0.3333, 0.1725], ["C", 0.8333, 0.6667, 0.1725], ["C", 0.8333, 0.1667, 0.1725], ["Si", 1.0, 0.5, 0.2125], ["Si", 0.1667, 0.8333, 0.2125], ["Si", 0.0, 0.0, 0.2125], ["Si", 0.1667, 0.3333, 0.2125], ["Si", 0.3333, 0.6667, 0.2125], ["Si", 0.3333, 0.1667, 0.2125], ["Si", 0.5, 0.5, 0.2125], ["Si", 0.6667, 0.8333, 0.2125], ["Si", 0.5, 1.0, 0.2125], ["Si", 0.6667, 0.3333, 0.2125], ["Si", 0.8333, 0.6667, 0.2125], ["Si", 0.8333, 0.1667, 0.2125], ["C", 0.1667, 0.6667, 0.2258], ["C", 0.3333, 0.0, 0.2258], ["C", 0.1667, 0.1667, 0.2258], ["C", 0.3333, 0.5, 0.2258], ["C", 0.5, 0.8333, 0.2258], ["C", 0.5, 0.3333, 0.2258], ["C", 0.6667, 0.6667, 0.2258], ["C", 0.8333, 0.0, 0.2258], ["C", 0.6667, 0.1667, 0.2258], ["C", 0.8333, 0.5, 0.2258], ["C", 0.0, 0.8333, 0.2258], ["C", 0.0, 0.3333, 0.2258], ["H", 0.1667, 0.6667, 0.2484], ["H", 0.3333, 0.0, 0.2484], ["H", 0.1667, 0.1667, 0.2484], ["H", 0.3333, 0.5, 0.2484], ["H", 0.5, 0.8333, 0.2484], ["H", 0.5, 0.3333, 0.2484], ["H", 0.6667, 0.6667, 0.2484], ["H", 0.8333, 0.0, 0.2484], ["H", 0.6667, 0.1667, 0.2484], ["H", 0.8333, 0.5, 0.2484], ["H", 0.0, 0.8333, 0.2484], ["H", 0.0, 0.3333, 0.2484], ["Ga", 0.0162, 0.3776, 0.8341], ["Al", 0.0166, 0.4747, 0.7739], ["N", 0.6095, 0.1108, 0.7469], ["Ga", 0.6564, 0.6508, 0.6391], ["O", 0.5071, 0.6948, 0.6568], ["O", 0.3397, 0.8438, 0.6524], ["Al", 0.499, 0.1967, 0.733], ["Ga", 0.3426, 0.0176, 0.638], ["O", 0.7693, 0.6689, 0.8634], ["O", 0.684, 0.8354, 0.9667], ["O", 0.3284, 0.2638, 0.812], ["O", 0.2308, 0.2417, 0.8712], ["N", 0.1913, 0.5525, 0.6643], ["Ga", 0.1037, 0.7372, 0.7296], ["Ga", 0.191, 0.4026, 0.8863], ["O", 0.9814, 0.5036, 0.965], ["Al", 0.683, 0.1916, 0.6373], ["Ga", 0.357, 0.8507, 0.9469], ["N", 0.6701, 0.34, 0.9626], ["O", 0.5118, 0.0532, 0.8576], ["O", 0.444, 0.8466, 0.9116], ["Al", 0.9562, 0.9668, 0.7497], ["Ga", 0.3931, 0.6071, 0.8306], ["O", 0.1782, 0.0105, 0.6612], ["N", 0.1872, 0.8488, 0.9612], ["O", 0.4953, 0.8134, 0.7055], ["N", 0.3467, 0.9873, 0.7899], ["O", 0.467, 0.3521, 0.9126], ["O", 0.8419, 0.1858, 0.9664], ["O", 0.3422, 0.745, 0.816], ["O", 0.6509, 0.3262, 0.7133], ["N", 0.0059, 0.3166, 0.9047], ["Ga", 0.3333, 0.5045, 0.6425], ["N", 0.6725, 0.3395, 0.6144], ["Al", 0.1687, 0.0008, 0.9475], ["O", 0.9788, 0.4751, 0.809], ["Al", 0.8341, 0.498, 0.6363], ["O", 0.0435, 0.2188, 0.8178], ["O", 0.9263, 0.8152, 0.9167], ["N", 0.4974, 0.5156, 0.6149], ["Ga", 0.5391, 0.3181, 0.681], ["O", 0.837, 0.3454, 0.656], ["Ga", 0.4994, 0.8996, 0.8359], ["O", 0.0051, 0.5291, 0.6132], ["Ga", 0.8402, 0.6508, 0.6826], ["N", 0.9954, 0.0013, 0.6174], ["O", 0.9078, 0.649, 0.7191], ["Ga", 0.321, 0.4993, 0.9479], ["Ga", 0.9446, 0.1113, 0.6992], ["O", 0.8543, 0.4186, 0.7545], ["Ga", 0.8401, 0.1354, 0.8852], ["N", 0.514, 0.0064, 0.9648], ["O", 0.5095, 0.0081, 0.6126], ["N", 0.2177, 0.4551, 0.8472], ["Ga", 0.7411, 0.8147, 0.851], ["O", 0.5015, 0.5642, 0.8049], ["Ga", 0.3131, 0.7555, 0.688], ["Al", 0.5449, 0.112, 0.7852], ["Al", 0.0514, 0.2145, 0.7805], ["Al", 0.2112, 0.2791, 0.8358], ["O", 0.0531, 0.0229, 0.7163], ["O", 0.5998, 0.2737, 0.8086], ["Al", 0.8073, 0.8491, 0.9413], ["N", 0.163, 0.3349, 0.9628], ["N", 0.0847, 0.6726, 0.7665], ["Ga", 0.2821, 0.1145, 0.7849], ["Ga", 0.2394, 0.792, 0.7903], ["N", 0.245, 0.8686, 0.7084], ["Ga", 0.9775, 0.9875, 0.8971], ["Al", 0.1503, 0.674, 0.6372], ["Ga", 0.6775, 0.2073, 0.836], ["O", 0.8217, 0.6603, 0.9652], ["N", 0.9889, 0.6773, 0.6559], ["Al", 0.6698, 0.7038, 0.7832], ["O", 0.8544, 0.7891, 0.7617], ["Ga", 0.6601, 0.8449, 0.6818], ["O", 0.1811, 0.3424, 0.615], ["Al", 0.7787, 0.2823, 0.7285], ["Ga", 0.5067, 0.0357, 0.8964], ["Ga", 0.1755, 0.1812, 0.6396], ["Ga", 0.4963, 0.3434, 0.6271], ["Ga", 0.496, 0.3283, 0.9486], ["O", 0.6766, 0.5407, 0.7756], ["N", 0.638, 0.0466, 0.8108], ["O", 0.1146, 0.0909, 0.7712], ["N", 0.6993, 0.1721, 0.9085], ["Ga", 0.3202, 0.1878, 0.898], ["N", 0.3295, 0.1624, 0.6151], ["O", 0.7561, 0.8329, 0.8116], ["O", 0.1456, 0.0945, 0.9183], ["N", 0.012, 0.1832, 0.6628], ["Ga", 0.0102, 0.3663, 0.6702], ["O", 0.6618, 0.8373, 0.6119], ["Al", 0.7833, 0.6597, 0.8989], ["O", 0.8827, 0.0753, 0.7661], ["O", 0.0052, 0.9814, 0.9659], ["Ga", 0.5215, 0.3932, 0.7959], ["N", 0.6737, 0.4966, 0.6627], ["O", 0.6605, 0.7151, 0.915], ["O", 0.8124, 0.1621, 0.613], ["O", 0.3498, 0.041, 0.9098], ["O", 0.1059, 0.381, 0.7667], ["O", 0.3524, 0.3397, 0.6583], ["O", 0.3429, 0.6714, 0.9649], ["O", 0.1764, 0.8355, 0.6133], ["Ga", 0.6047, 0.9344, 0.7355], ["O", 0.61, 0.8248, 0.7665], ["Ga", 0.9982, 0.2221, 0.9405], ["Ga", 0.8486, 0.6004, 0.7569], ["O", 0.8194, 0.6574, 0.6129], ["Ga", 0.6716, 0.1594, 0.948], ["N", 0.8452, 0.2935, 0.8582], ["O", 0.772, 0.9595, 0.7143], ["O", 0.4498, 0.2521, 0.7642], ["O", 0.3276, 0.1643, 0.9655], ["N", 0.8725, 0.9981, 0.8672], ["Ga", 0.5047, 0.72, 0.8974], ["Al", 0.2079, 0.0174, 0.6984], ["Al", 0.8385, 0.5166, 0.9503], ["O", 0.8725, 0.0316, 0.9256], ["Ga", 0.5042, 0.8413, 0.6325], ["O", 0.3386, 0.5407, 0.9096], ["O", 0.481, 0.4863, 0.9654], ["O", 0.9155, 0.2717, 0.7086], ["N", 0.8039, 0.802, 0.6653], ["N", 0.5321, 0.7585, 0.857], ["Ga", 0.9872, 0.8456, 0.641], ["O", 0.8246, 0.5187, 0.9124], ["O", 0.6771, 0.998, 0.6554], ["Ga", 0.8475, 0.3687, 0.8955], ["Ga", 0.8592, 0.0439, 0.6367], ["Ga", 0.7383, 0.9747, 0.7922], ["O", 0.3296, 0.6771, 0.6126], ["O", 0.5199, 0.1616, 0.6579], ["O", 0.3755, 0.1765, 0.7064]]}, "structure_after_r2scan": {"lattice_angstrom": [[9.228, 5.328, 0.0], [-9.228, 5.328, 0.0], [0.0, 0.0, 47.398]], "sites_fractional": [["Si", 0.9997, 0.5041, 0.5782], ["Si", 0.1671, 0.8335, 0.5782], ["Si", 0.9983, 0.9991, 0.5801], ["Si", 0.1682, 0.3352, 0.5798], ["Si", 0.3308, 0.6673, 0.5773], ["Si", 0.3306, 0.1649, 0.5786], ["Si", 0.4984, 0.5051, 0.5784], ["Si", 0.6658, 0.834, 0.5771], ["Si", 0.501, 0.0025, 0.577], ["Si", 0.6668, 0.3349, 0.5782], ["Si", 0.829, 0.6644, 0.578], ["Si", 0.8299, 0.1671, 0.5779], ["C", 0.1658, 0.6678, 0.5645], ["C", 0.3328, 0.0001, 0.5649], ["C", 0.1642, 0.1664, 0.5659], ["C", 0.331, 0.5011, 0.565], ["C", 0.4988, 0.8343, 0.5646], ["C", 0.4982, 0.3349, 0.5654], ["C", 0.666, 0.6682, 0.5644], ["C", 0.8338, 0.0016, 0.5654], ["C", 0.666, 0.1682, 0.5643], ["C", 0.8328, 0.5007, 0.5645], ["C", 0.9989, 0.833, 0.5661], ["C", 0.9998, 0.3348, 0.5665], ["Si", 0.1663, 0.6668, 0.5249], ["Si", 0.3332, 0.0, 0.5251], ["Si", 0.166, 0.1667, 0.5257], ["Si", 0.3327, 0.4997, 0.5252], ["Si", 0.4997, 0.8334, 0.5248], ["Si", 0.4996, 0.3337, 0.5255], ["Si", 0.6665, 0.6666, 0.5249], ["Si", 0.834, 0.0004, 0.5253], ["Si", 0.6665, 0.167, 0.5248], ["Si", 0.8332, 0.5001, 0.525], ["Si", 0.9998, 0.8334, 0.5256], ["Si", 0.0003, 0.3336, 0.5257], ["C", 0.1667, 0.5, 0.5119], ["C", 0.3333, 0.8333, 0.5119], ["C", 0.1667, 1.0, 0.5119], ["C", 0.3333, 0.3333, 0.5119], ["C", 0.5, 0.6667, 0.5119], ["C", 0.5, 0.1667, 0.5119], ["C", 0.6667, 0.5, 0.5119], ["C", 0.8333, 0.8333, 0.5119], ["C", 0.6667, 1.0, 0.5119], ["C", 0.8333, 0.3333, 0.5119], ["C", 0.0, 0.6667, 0.5119], ["C", 0.0, 0.1667, 0.5119], ["Si", 0.1667, 0.5, 0.4719], ["Si", 0.3333, 0.8333, 0.4719], ["Si", 0.1667, 1.0, 0.4719], ["Si", 0.3333, 0.3333, 0.4719], ["Si", 0.5, 0.6667, 0.4719], ["Si", 0.5, 0.1667, 0.4719], ["Si", 0.6667, 0.5, 0.4719], ["Si", 0.8333, 0.8333, 0.4719], ["Si", 0.6667, 1.0, 0.4719], ["Si", 0.8333, 0.3333, 0.4719], ["Si", 0.0, 0.6667, 0.4719], ["Si", 0.0, 0.1667, 0.4719], ["C", 0.1667, 0.6667, 0.4586], ["C", 0.3333, 0.0, 0.4586], ["C", 0.1667, 0.1667, 0.4586], ["C", 0.3333, 0.5, 0.4586], ["C", 0.5, 0.8333, 0.4586], ["C", 0.5, 0.3333, 0.4586], ["C", 0.6667, 0.6667, 0.4586], ["C", 0.8333, 0.0, 0.4586], ["C", 0.6667, 0.1667, 0.4586], ["C", 0.8333, 0.5, 0.4586], ["C", 0.0, 0.8333, 0.4586], ["C", 0.0, 0.3333, 0.4586], ["Si", 0.1667, 0.6667, 0.4188], ["Si", 0.3333, 0.0, 0.4188], ["Si", 0.1667, 0.1667, 0.4188], ["Si", 0.3333, 0.5, 0.4188], ["Si", 0.5, 0.8333, 0.4188], ["Si", 0.5, 0.3333, 0.4188], ["Si", 0.6667, 0.6667, 0.4188], ["Si", 0.8333, 0.0, 0.4188], ["Si", 0.6667, 0.1667, 0.4188], ["Si", 0.8333, 0.5, 0.4188], ["Si", 0.0, 0.8333, 0.4188], ["Si", 0.0, 0.3333, 0.4188], ["C", 1.0, 0.5, 0.4056], ["C", 0.1667, 0.8333, 0.4056], ["C", 0.0, 0.0, 0.4056], ["C", 0.1667, 0.3333, 0.4056], ["C", 0.3333, 0.6667, 0.4056], ["C", 0.3333, 0.1667, 0.4056], ["C", 0.5, 0.5, 0.4056], ["C", 0.6667, 0.8333, 0.4056], ["C", 0.5, 1.0, 0.4056], ["C", 0.6667, 0.3333, 0.4056], ["C", 0.8333, 0.6667, 0.4056], ["C", 0.8333, 0.1667, 0.4056], ["Si", 1.0, 0.5, 0.3657], ["Si", 0.1667, 0.8333, 0.3657], ["Si", 0.0, 0.0, 0.3657], ["Si", 0.1667, 0.3333, 0.3657], ["Si", 0.3333, 0.6667, 0.3657], ["Si", 0.3333, 0.1667, 0.3657], ["Si", 0.5, 0.5, 0.3657], ["Si", 0.6667, 0.8333, 0.3657], ["Si", 0.5, 1.0, 0.3657], ["Si", 0.6667, 0.3333, 0.3657], ["Si", 0.8333, 0.6667, 0.3657], ["Si", 0.8333, 0.1667, 0.3657], ["C", 0.1667, 0.6667, 0.3524], ["C", 0.3333, 0.0, 0.3524], ["C", 0.1667, 0.1667, 0.3524], ["C", 0.3333, 0.5, 0.3524], ["C", 0.5, 0.8333, 0.3524], ["C", 0.5, 0.3333, 0.3524], ["C", 0.6667, 0.6667, 0.3524], ["C", 0.8333, 0.0, 0.3524], ["C", 0.6667, 0.1667, 0.3524], ["C", 0.8333, 0.5, 0.3524], ["C", 0.0, 0.8333, 0.3524], ["C", 0.0, 0.3333, 0.3524], ["H", 0.1667, 0.6667, 0.3298], ["H", 0.3333, 0.0, 0.3298], ["H", 0.1667, 0.1667, 0.3298], ["H", 0.3333, 0.5, 0.3298], ["H", 0.5, 0.8333, 0.3298], ["H", 0.5, 0.3333, 0.3298], ["H", 0.6667, 0.6667, 0.3298], ["H", 0.8333, 0.0, 0.3298], ["H", 0.6667, 0.1667, 0.3298], ["H", 0.8333, 0.5, 0.3298], ["H", 0.0, 0.8333, 0.3298], ["H", 0.0, 0.3333, 0.3298], ["Si", 0.9997, 0.5001, 0.9991], ["Si", 0.1704, 0.8326, 0.9975], ["Si", 1.0, 0.9948, 0.0006], ["Si", 0.1643, 0.3304, 0.9989], ["Si", 0.3354, 0.6675, 0.0004], ["Si", 0.3318, 0.163, 0.001], ["Si", 0.4986, 0.4998, 0.0007], ["Si", 0.6687, 0.8339, 0.9998], ["Si", 0.503, 0.0015, 0.9998], ["Si", 0.6681, 0.3334, 0.0002], ["Si", 0.8316, 0.6666, 0.0002], ["Si", 0.8367, 0.169, 0.0011], ["C", 0.1677, 0.666, 0.0122], ["C", 0.3341, 0.9988, 0.0134], ["C", 0.1656, 0.1646, 0.013], ["C", 0.332, 0.4987, 0.0128], ["C", 0.5014, 0.8332, 0.0132], ["C", 0.4998, 0.3324, 0.0128], ["C", 0.6654, 0.6654, 0.0134], ["C", 0.8357, 0.001, 0.0132], ["C", 0.6692, 0.1681, 0.0134], ["C", 0.8332, 0.5003, 0.0132], ["C", 0.0012, 0.8297, 0.0129], ["C", 0.0018, 0.3351, 0.0132], ["Si", 0.1666, 0.6669, 0.0525], ["Si", 0.3329, 0.9992, 0.0529], ["Si", 0.166, 0.1661, 0.053], ["Si", 0.3327, 0.4998, 0.053], ["Si", 0.5001, 0.8332, 0.053], ["Si", 0.5001, 0.333, 0.0531], ["Si", 0.6663, 0.6663, 0.0531], ["Si", 0.8339, 0.0002, 0.0531], ["Si", 0.6669, 0.167, 0.0532], ["Si", 0.8334, 0.5, 0.053], ["Si", 0.0007, 0.8324, 0.0528], ["Si", 0.0006, 0.334, 0.053], ["C", 0.1667, 0.5, 0.0663], ["C", 0.3333, 0.8333, 0.0663], ["C", 0.1667, 1.0, 0.0663], ["C", 0.3333, 0.3333, 0.0663], ["C", 0.5, 0.6667, 0.0663], ["C", 0.5, 0.1667, 0.0663], ["C", 0.6667, 0.5, 0.0663], ["C", 0.8333, 0.8333, 0.0663], ["C", 0.6667, 1.0, 0.0663], ["C", 0.8333, 0.3333, 0.0663], ["C", 0.0, 0.6667, 0.0663], ["C", 0.0, 0.1667, 0.0663], ["Si", 0.1667, 0.5, 0.1062], ["Si", 0.3333, 0.8333, 0.1062], ["Si", 0.1667, 1.0, 0.1062], ["Si", 0.3333, 0.3333, 0.1062], ["Si", 0.5, 0.6667, 0.1062], ["Si", 0.5, 0.1667, 0.1062], ["Si", 0.6667, 0.5, 0.1062], ["Si", 0.8333, 0.8333, 0.1062], ["Si", 0.6667, 1.0, 0.1062], ["Si", 0.8333, 0.3333, 0.1062], ["Si", 0.0, 0.6667, 0.1062], ["Si", 0.0, 0.1667, 0.1062], ["C", 0.1667, 0.6667, 0.1196], ["C", 0.3333, 0.0, 0.1196], ["C", 0.1667, 0.1667, 0.1196], ["C", 0.3333, 0.5, 0.1196], ["C", 0.5, 0.8333, 0.1196], ["C", 0.5, 0.3333, 0.1196], ["C", 0.6667, 0.6667, 0.1196], ["C", 0.8333, 0.0, 0.1196], ["C", 0.6667, 0.1667, 0.1196], ["C", 0.8333, 0.5, 0.1196], ["C", 0.0, 0.8333, 0.1196], ["C", 0.0, 0.3333, 0.1196], ["Si", 0.1667, 0.6667, 0.1594], ["Si", 0.3333, 0.0, 0.1594], ["Si", 0.1667, 0.1667, 0.1594], ["Si", 0.3333, 0.5, 0.1594], ["Si", 0.5, 0.8333, 0.1594], ["Si", 0.5, 0.3333, 0.1594], ["Si", 0.6667, 0.6667, 0.1594], ["Si", 0.8333, 0.0, 0.1594], ["Si", 0.6667, 0.1667, 0.1594], ["Si", 0.8333, 0.5, 0.1594], ["Si", 0.0, 0.8333, 0.1594], ["Si", 0.0, 0.3333, 0.1594], ["C", 1.0, 0.5, 0.1725], ["C", 0.1667, 0.8333, 0.1725], ["C", 0.0, 0.0, 0.1725], ["C", 0.1667, 0.3333, 0.1725], ["C", 0.3333, 0.6667, 0.1725], ["C", 0.3333, 0.1667, 0.1725], ["C", 0.5, 0.5, 0.1725], ["C", 0.6667, 0.8333, 0.1725], ["C", 0.5, 1.0, 0.1725], ["C", 0.6667, 0.3333, 0.1725], ["C", 0.8333, 0.6667, 0.1725], ["C", 0.8333, 0.1667, 0.1725], ["Si", 1.0, 0.5, 0.2125], ["Si", 0.1667, 0.8333, 0.2125], ["Si", 0.0, 0.0, 0.2125], ["Si", 0.1667, 0.3333, 0.2125], ["Si", 0.3333, 0.6667, 0.2125], ["Si", 0.3333, 0.1667, 0.2125], ["Si", 0.5, 0.5, 0.2125], ["Si", 0.6667, 0.8333, 0.2125], ["Si", 0.5, 1.0, 0.2125], ["Si", 0.6667, 0.3333, 0.2125], ["Si", 0.8333, 0.6667, 0.2125], ["Si", 0.8333, 0.1667, 0.2125], ["C", 0.1667, 0.6667, 0.2258], ["C", 0.3333, 0.0, 0.2258], ["C", 0.1667, 0.1667, 0.2258], ["C", 0.3333, 0.5, 0.2258], ["C", 0.5, 0.8333, 0.2258], ["C", 0.5, 0.3333, 0.2258], ["C", 0.6667, 0.6667, 0.2258], ["C", 0.8333, 0.0, 0.2258], ["C", 0.6667, 0.1667, 0.2258], ["C", 0.8333, 0.5, 0.2258], ["C", 0.0, 0.8333, 0.2258], ["C", 0.0, 0.3333, 0.2258], ["H", 0.1667, 0.6667, 0.2484], ["H", 0.3333, 0.0, 0.2484], ["H", 0.1667, 0.1667, 0.2484], ["H", 0.3333, 0.5, 0.2484], ["H", 0.5, 0.8333, 0.2484], ["H", 0.5, 0.3333, 0.2484], ["H", 0.6667, 0.6667, 0.2484], ["H", 0.8333, 0.0, 0.2484], ["H", 0.6667, 0.1667, 0.2484], ["H", 0.8333, 0.5, 0.2484], ["H", 0.0, 0.8333, 0.2484], ["H", 0.0, 0.3333, 0.2484], ["Ga", 0.0208, 0.3751, 0.8343], ["Al", 0.0213, 0.47, 0.7739], ["N", 0.6091, 0.1016, 0.7471], ["Ga", 0.6547, 0.645, 0.639], ["O", 0.5055, 0.6904, 0.6565], ["O", 0.3394, 0.8394, 0.6523], ["Al", 0.4991, 0.1877, 0.733], ["Ga", 0.3415, 0.0127, 0.6376], ["O", 0.7743, 0.6653, 0.8631], ["O", 0.6848, 0.8333, 0.9663], ["O", 0.3303, 0.2556, 0.8124], ["O", 0.232, 0.2353, 0.8713], ["N", 0.1904, 0.5482, 0.664], ["Ga", 0.1018, 0.7279, 0.7287], ["Ga", 0.1935, 0.3958, 0.8866], ["O", 0.9814, 0.5014, 0.9648], ["Al", 0.6818, 0.1869, 0.6367], ["Ga", 0.357, 0.8477, 0.9468], ["N", 0.6702, 0.3385, 0.9622], ["O", 0.5176, 0.046, 0.8574], ["O", 0.4473, 0.842, 0.9116], ["Al", 0.9601, 0.96, 0.7499], ["Ga", 0.3963, 0.6002, 0.831], ["O", 0.1776, 0.005, 0.661], ["N", 0.1875, 0.8467, 0.961], ["O", 0.4932, 0.805, 0.7056], ["N", 0.3468, 0.9772, 0.7902], ["O", 0.4706, 0.3466, 0.9122], ["O", 0.8409, 0.183, 0.966], ["O", 0.3473, 0.7376, 0.8153], ["O", 0.653, 0.3177, 0.7138], ["N", 0.0075, 0.3117, 0.9045], ["Ga", 0.3313, 0.4995, 0.6421], ["N", 0.6707, 0.3359, 0.6144], ["Al", 0.1693, 0.9993, 0.9481], ["O", 0.9981, 0.484, 0.8093], ["Al", 0.8338, 0.4936, 0.6357], ["O", 0.0464, 0.215, 0.8175], ["O", 0.9279, 0.81, 0.9165], ["N", 0.4955, 0.5113, 0.6149], ["Ga", 0.5439, 0.3102, 0.6814], ["O", 0.8372, 0.3407, 0.6554], ["Ga", 0.5028, 0.8923, 0.8356], ["O", 0.0038, 0.5269, 0.6128], ["Ga", 0.8388, 0.6443, 0.6824], ["N", 0.9946, 0.9977, 0.6174], ["O", 0.9057, 0.6341, 0.7187], ["Ga", 0.3209, 0.4976, 0.9481], ["Ga", 0.9451, 0.1056, 0.6992], ["O", 0.8544, 0.4088, 0.7558], ["Ga", 0.8428, 0.1298, 0.8857], ["N", 0.5133, 0.0056, 0.9642], ["O", 0.5088, 0.0052, 0.6125], ["N", 0.2212, 0.4487, 0.8475], ["Ga", 0.7447, 0.8105, 0.8509], ["O", 0.5042, 0.5561, 0.8052], ["Ga", 0.3121, 0.7474, 0.6874], ["Al", 0.5454, 0.1024, 0.7854], ["Al", 0.0545, 0.2078, 0.7803], ["Al", 0.2126, 0.2726, 0.8359], ["O", 0.0526, 0.0153, 0.7161], ["O", 0.6029, 0.2654, 0.8085], ["Al", 0.8104, 0.8445, 0.9418], ["N", 0.1631, 0.3326, 0.9625], ["N", 0.0863, 0.6663, 0.7656], ["Ga", 0.2843, 0.1066, 0.7855], ["Ga", 0.2395, 0.7816, 0.79], ["N", 0.2429, 0.8601, 0.7077], ["Ga", 0.9795, 0.9822, 0.8973], ["Al", 0.15, 0.67, 0.6367], ["Ga", 0.6809, 0.199, 0.8359], ["O", 0.822, 0.6589, 0.9649], ["N", 0.9875, 0.6722, 0.6556], ["Al", 0.6716, 0.6952, 0.7832], ["O", 0.8581, 0.7816, 0.7617], ["Ga", 0.6584, 0.8393, 0.6814], ["O", 0.18, 0.3392, 0.6147], ["Al", 0.7795, 0.2735, 0.7295], ["Ga", 0.5106, 0.0302, 0.8963], ["Ga", 0.1742, 0.1763, 0.6393], ["Ga", 0.495, 0.3403, 0.6278], ["Ga", 0.4962, 0.3276, 0.9488], ["O", 0.6775, 0.5327, 0.7752], ["N", 0.6421, 0.0392, 0.8105], ["O", 0.1182, 0.0844, 0.7711], ["N", 0.7019, 0.1686, 0.9084], ["Ga", 0.3227, 0.1826, 0.898], ["N", 0.3295, 0.1593, 0.6151], ["O", 0.759, 0.8248, 0.8114], ["O", 0.1485, 0.0889, 0.9181], ["N", 0.0109, 0.178, 0.6628], ["Ga", 0.009, 0.3608, 0.67], ["O", 0.6596, 0.8328, 0.6118], ["Al", 0.7853, 0.6549, 0.8988], ["O", 0.886, 0.068, 0.7658], ["O", 0.0048, 0.9786, 0.9659], ["Ga", 0.5246, 0.3848, 0.796], ["N", 0.6715, 0.4897, 0.6626], ["O", 0.6627, 0.7097, 0.9147], ["O", 0.8108, 0.1574, 0.6128], ["O", 0.3517, 0.0344, 0.9081], ["O", 0.1069, 0.3733, 0.7663], ["O", 0.3494, 0.3358, 0.658], ["O", 0.3418, 0.6689, 0.9647], ["O", 0.1756, 0.8328, 0.6132], ["Ga", 0.6045, 0.9256, 0.7353], ["O", 0.6127, 0.8157, 0.7662], ["Ga", 0.9976, 0.2183, 0.9407], ["Ga", 0.851, 0.5925, 0.7572], ["O", 0.8164, 0.6523, 0.6128], ["Ga", 0.6714, 0.1592, 0.948], ["N", 0.8489, 0.2893, 0.8579], ["O", 0.7706, 0.9542, 0.7138], ["O", 0.4508, 0.2431, 0.7645], ["O", 0.328, 0.1629, 0.9653], ["N", 0.8771, 0.9946, 0.8668], ["Ga", 0.5066, 0.7144, 0.8975], ["Al", 0.2085, 0.0113, 0.698], ["Al", 0.8388, 0.5144, 0.9503], ["O", 0.8747, 0.0274, 0.9252], ["Ga", 0.5031, 0.8372, 0.6321], ["O", 0.3402, 0.5356, 0.9095], ["O", 0.4806, 0.4846, 0.9652], ["O", 0.9151, 0.265, 0.7088], ["N", 0.802, 0.7957, 0.6652], ["N", 0.5351, 0.7522, 0.857], ["Ga", 0.9867, 0.8415, 0.641], ["O", 0.8261, 0.5144, 0.9121], ["O", 0.6762, 0.9931, 0.6553], ["Ga", 0.849, 0.3636, 0.8954], ["Ga", 0.8584, 0.0404, 0.6365], ["Ga", 0.7413, 0.9661, 0.7919], ["O", 0.3276, 0.6735, 0.6124], ["O", 0.5203, 0.1556, 0.6578], ["O", 0.3769, 0.1691, 0.7063]]}, "definitions": "The barrier for holes is the channel's valence edge less the insulator's, and that for electrons is the insulator's conduction edge less the channel's. By our own rule, the glass's valence edge passes over one filled level for every 20 anions, which in oxides usually puts it 0.2 to 0.7 eV under the highest, and with nitrogen can put it further. Its conduction edge passes over up to as many empty levels that are spread over fewer than ten atoms.", "run_times": ["r²SCAN and HSE06 on the channel's crystal (8 atoms): 8 s on 16 vCPUs (Intel Xeon).", "melt, quench and vibrations of the glass with PET-MAD, 6 runs (129 atoms): 3,050 to 4,004 s each on 4 vCPUs (AMD EPYC).", "r²SCAN relaxation of the glass in the DFT code, 6 runs (129 atoms): 147 to 541 s each on 16 vCPUs (AMD EPYC, Intel Xeon).", "levels of the glass in the DFT code, once with HSE06 and twice with dielectric-dependent PBE0, 6 runs (129 atoms): 323 to 1,130 s each on 16 vCPUs (AMD EPYC, Intel Xeon).", "melt and quench of the insulator on the channel with PET-MAD, 10 runs (303 atoms): 1,289 to 2,778 s each on 16 vCPUs (AMD EPYC).", "r²SCAN relaxation of the stack in the DFT code, 10 runs (399 atoms): 209 to 586 s each on 16 vCPUs (Intel Xeon)."]}